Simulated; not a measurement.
{"formula": "Ba3Pd4As4", "space_group": "Pmmm", "property": "optical response and colour of a metal", "method": {"name": "r²SCAN", "program": "our DFT code", "known_error": "In our tests on 21 metals, its reflectance near 633 nm missed the measured one by 4 percentage points in the median, but by 19 to 28 in copper, TiN and AuAl₂, and in an earlier test by 38 in VN."}, "notes": ["The spectrum is that of independent particles, without local fields or spin–orbit coupling. The free electrons' damping isn't calculated, but taken as 0.1 eV. The transitions between bands are smeared by 0.1 eV, and their lifetimes, which would smooth peaks and dips, are left out.", "A reflectance is a flat surface's at normal incidence, and the colour is that of its mirror reflection in daylight. They and ε are means over polarisations. The film is free-standing and has that mean ε, and the sunlight is AM1.5G. The sphere is far smaller than the wavelength, and a value for a range is a mean over photon energy. The dip is the lowest clear local minimum from 390 to 750 nm, and its place is only rough.", "The lowest plasmon is taken as the first energy at which ε₁ rises through zero with an ε₂ under 2, or under 5 if that zero is sharp. The strongest peak of energy loss can lie far higher. Over 8 eV ε₁ often grazes zero, so the plasmon can be many eV wide, and another zero could have counted. Its energy hasn't been tested against measurement."], "structure": {"cell": {"a": 4.433, "b": 4.552, "c": 12.854}, "sites": [["Ba", "1a", 0, 0, 0], ["Ba", "2s", 0.5, 0, 0.2986], ["Pd", "1c", 0, 0, 0.5], ["Pd", "1h", 0.5, 0.5, 0.5], ["Pd", "2r", 0, 0.5, 0.1922], ["As", "2r", 0, 0.5, 0.3913], ["As", "2t", 0.5, 0.5, 0.1008]], "relaxed_in": "r²SCAN", "starting_structure": "a guess, made by putting other elements into another crystal's structure, and relaxing or resizing it with learned potentials"}, "values": {"unscreened_plasma_energy_of_free_electrons_eV": 3.14, "least_unscreened_plasma_energy_over_polarisations_eV": 2.67, "polarisation_of_plasmon_and_onset": "along a", "lowest_plasmon_eV": 12.09, "interband_onset_eV": null, "reflectance_percent": {"450 nm": 36, "550 nm": 36, "633 nm": 35, "650 nm": 35}, "permittivity_at_633_nm": {"ε1": 3.2, "ε2": 8.0}, "dip_in_reflectance": {"wavelength_nm": 610, "reflectance_percent": 34}, "interband_ε2": {"0.5 eV": 30, "0.75 eV": 17, "1 eV": 12, "1.25 eV": 9.6, "1.5 eV": 11, "2 eV": 7.8, "3 eV": 8.6, "5 eV": 6.7}, "colour_CIELAB": {"L*": 66, "a*": -3, "b*": -1, "C*": 3}, "sunlight_absorbed_by_an_opaque_piece_percent": 58, "daylight_through_a_10_nm_film_percent": 45, "width_of_hyperbolic_range_eV": 0.0, "absorption_of_a_small_sphere_in_water_um2_per_um3": {"400 to 700 nm": 17, "700 to 1350 nm": 9.6}, "mean_interband_ε2_from_800_to_2500_nm": 14}, "ground_state": {"method": "r²SCAN", "program": "our DFT code", "energy_above_hull_meV_per_atom": 0, "magnetic_order": "none"}, "notes_on_the_results": {"notes": ["The free electrons' plasma energy is 3.14 eV (3.6 along a, 2.7 along b and 3.0 along c). The plasmon is given for light polarised along a, where the crystal conducts best. That polarisation's ε₁ first rises through zero at 1.20 eV, but with an ε₂ of 9.6 that is too damped to count as a plasmon. The lowest zero that is sharp, or has little loss, is the plasmon at 12.09 eV.", "For light polarised along a, the ε₂ of the transitions between bands is already over 1 at 0.3 eV, the lowest energy that is looked at, so no onset is given. A clear window, in which it stays under 1 just above the plasmon, is looked for only where the plasmon lies under 5 eV.", "At 633 nm, by axis, ε is 2.7 + 9.3i along a, 6.8 + 4.2i along b and 0.21 + 11i along c. Depending on the polarisation, it reflects 36% along a, 25% along b and 43% along c, a contrast of 18 points.", "The absorption of a small sphere of it in water has no strong, clear peak between 0.5 and 5 eV, but rises to 47 μm² per μm³ by 5 eV. The sphere's plasmon needs ε₁ near −3.5 and a small ε₂.", "From 5.33 eV to 8 eV, the highest that is looked at, ε₁ is negative for one polarisation and positive for another, and that is the widest of several such stretches. But to count as hyperbolic it has to be larger in size than ε₂ in both, and no such range is 0.05 eV wide. Within that stretch it comes nearest at 7.37 eV, where ε is 0.20 + 4.9i along a, 0.58 + 5.0i along b and −0.56 + 4.8i along c.", "The remaining notes are on the crystal's structure and ground state.", "An estimate puts this formula's other structure higher. It rests on a stored DFT result in VASP's r²SCAN, shifted by a fit to the scale of our DFT code's r²SCAN. Only the shift depends on a structure that a learned potential relaxed."]}, "run_times": {"this_property": ["Our DFT code, r²SCAN single point with independent-particle optics (11 atoms, 240 k-points, 120-point k-mesh for the optics, 190 bands, k·p interpolation between the k-points): 1.8 min on 4 vCPUs (AMD EPYC)."]}}